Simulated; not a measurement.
{"step": "SiCl2N(CH3)2* → SiClN(CH3)2* + Cl*", "face": "tetragonal MoSi₂(110)", "about": "Part of a network of reactions for the thermal atomic layer deposition of MoSi2 on itself. The slab was cut from the crystal at rev-vdW-DF2's lattice (a = 3.215, c = 7.867 Å), and is 6.8 Å thick, with its lowest 50% of atoms held and Mo and Si outermost. In rev-vdW-DF2 its surface energy is 8% above that of the lowest face that was tried, (112), at chemical potentials midway between those of the film's equilibria with its two neighbouring solids. In rev-vdW-DF2's tests of this slab with Cl, CO and an adatom, a finer k-mesh than the energies' moved an energy of adsorption by up to 0.005 eV (0.2%), a wider cell (where the site was the same) by 0.007 eV (0.3%), and more held layers by 0.04 eV (2.1%), where the percentages are of those energies' mean size. The film is taken to be this form of the crystal, though it may grow in another, or be amorphous.", "method": "Plane-wave PAW DFT in our DFT code. rev-vdW-DF2 made the structures and vibrations, from starts that learned potentials proposed, and r²SCAN+rVV10, optB88-vdW and RPBE are single points on those structures. optB88-vdW is close kin to rev-vdW-DF2, so their agreement shows little, and RPBE has no dispersion, so it binds large fragments too weakly. A star marks what is adsorbed. Each fragment is alone in its cell on a clean face, where a film that grows is crowded and rough. Energies are electronic, with no zero-point energy unless they say so. The slab is Mo28Si56, with its lowest 42 atoms held, in a cell of 1.25 nm² by 25 Å, with a dipole correction. Its k-mesh is 2×2 shifted for structures and 3×3 for energies, which are extrapolated from a Gaussian smearing of 0.2 eV. Each energy had a search for lower electronic states. rev-vdW-DF2's also tested for a magnet, and the other methods have spin only where it found one. Wavenumbers are with the slab held still, so by the reduced mass the stretch of a bond to one of its atoms is too low, by up to about half where that atom is much the lighter. Reactants and products are each at their lowest found, and apart, from runs that aren't among those timed here. Atoms count as bonded within 1.22 times the sum of their covalent radii plus 0.1 Å, and hollows of different stacking aren't told apart.", "search": "The learned potential PET-MAD began 18 scans and 40 guesses with the bonds half made, and refined the lowest, which it also tried at 24 other places. Another learned potential climbed from 32 copies of the lowest tops. DFT tried 3 of the lowest paths, and a lower one may exist. Moves between sites and conformers are taken to be faster than the step. One calculator jumped between all these structures, which is the likely cause of any warning on its trajectory's energy.", "known_errors": ["Against 15 barriers of small molecules on Ru, Rh, Ir and NiAl, derived from measurements (three are those of functionals that match molecular beams, one of them RPBE), the mean absolute error was 0.41 eV (46% of the mean size) in rev-vdW-DF2, 0.50 (55%) in r²SCAN+rVV10, 0.35 (39%) in optB88-vdW and 0.16 (18%) in RPBE. On average rev-vdW-DF2 put the 7 from the gas 0.56 eV (77%) too low, the 5 splittings on the surface 0.29 eV (31%) too low and the 3 recombinations 0.28 eV (22%) too high. In rev-vdW-DF2, 29 differences between them of over 0.2 eV (0.87 on average) were 58% off, and 86% had the right sign. So rev-vdW-DF2 missed our pass mark (0.2 eV and 25%, with differences under 50% off and 85% right in sign). RPBE met it. Trends between faces are barely tested. No measured case had a halogen, a precursor or a large ligand, or was on Mo or a silicide.", "A random 162 steps were searched again on PET-MAD alone, about three times as hard and from another seed. In rev-vdW-DF2 its top was over 0.1 eV lower (about 14% of a typical barrier) in 24, and that much higher in 11. Only 10 of the lower ones were converged saddles that lead to the products, and those were at most 0.5 eV lower.", "As a test of the program alone, VASP made r²SCAN+rVV10 single points on the same structures for 1099 steps of smaller fragments without spin. Its barriers differed from our DFT code's by a mean 0.004 eV (0.6% of their mean size), and by at most 0.03."], "outcome": "In DFT a rough band between a minimum of the reactants and one of the products showed no saddle above both, so the top is the highest minimum on it.", "top_above_the_reactants_eV": {"rev-vdW-DF2": 0.12, "r²SCAN+rVV10": 0.27, "optB88-vdW": 0.15, "RPBE": 0.04, "range": "0.23 eV, 159% of their mean size (0.15 eV without RPBE)"}, "reaction_energy_eV": {"rev-vdW-DF2": -0.28, "r²SCAN+rVV10": -0.32, "optB88-vdW": -0.26, "RPBE": -0.29, "range": "0.06 eV, 21% of their mean size (0.06 eV without RPBE)", "signs": "agree"}, "rates": {"about": "By transition-state theory, at kT/h over the highest in free energy of the top and the two sides, with no tunnelling, diffusion or count of equivalent paths. Where two fragments meet, a constant is per site, and is to be multiplied by both coverages. The adsorbate's atoms vibrate harmonically on a rigid slab, with imaginary modes and those under 50 cm⁻¹ raised to that, which understates the entropy of what is loosely bound.", "°C": [200, 300, 400], "forward": {"rev-vdW-DF2_zero_point_change_to_the_top_eV": -0.03, "rev-vdW-DF2_prefactor_over_the_top_at_300_°C_per_s": "3.1e+14", "log10_rate_constant_per_s": {"rev-vdW-DF2": [13.0, 13.1, 13.1], "r²SCAN+rVV10": [11.7, 12.4, 12.8], "optB88-vdW": [13.0, 13.1, 13.1], "RPBE": [13.0, 13.1, 13.1], "range": [1.3, 0.7, 0.3], "range_without_RPBE": [1.3, 0.7, 0.3]}}, "backward": {"rev-vdW-DF2_zero_point_change_to_the_top_eV": -0.03, "rev-vdW-DF2_prefactor_over_the_top_at_300_°C_per_s": "1.0e+14", "log10_rate_constant_per_s": {"rev-vdW-DF2": [9.6, 10.1, 10.6], "r²SCAN+rVV10": [7.9, 9.1, 9.9], "optB88-vdW": [9.8, 10.3, 10.7], "RPBE": [9.4, 10.0, 10.5], "range": [1.9, 1.2, 0.8], "range_without_RPBE": [1.9, 1.2, 0.8]}}}, "in_rev-vdW-DF2": {"apart": {"SiCl2N(CH3)2*": "N to 1 Si; Si to 1 Mo and 1 Si", "SiClN(CH3)2*": "N to 1 Mo; Si to 2 Mo and 2 Si", "Cl*": "Cl to 1 Mo"}, "along_the_path": {"before": {"eV_against_the_top_on_the_structures_mesh": 0.0, "parting_Si10–Cl12_Å": 2.51, "bonded": "Si to 1 Mo and 1 Si; Cl to 1 Mo (×2)"}, "top": {"eV_against_the_top_on_the_structures_mesh": 0.0, "parting_Si10–Cl12_Å": 2.51, "bonded": "Si to 1 Mo and 1 Si; Cl to 1 Mo (×2)"}, "after": {"eV_against_the_top_on_the_structures_mesh": -0.07, "parting_Si10–Cl12_Å": 3.75, "bonded": "Si to 1 Mo and 1 Si; Cl to 1 Mo (×2)"}}, "at_the_top": {"bonds_to_the_slab_Å": {"Si10–Mo(s)": [2.5], "Si10–Si(s)": [2.76], "Cl11–Mo(s)": [2.66], "Cl12–Mo(s)": [2.63]}, "own_bonds_Å": {"C1–N5": 1.46, "N5–C6": 1.46, "N5–Si10": 1.71, "Si10–Cl11": 2.36, "Si10–Cl12": 2.51}, "bader_charge_e": -0.59, "bader_charges_e": {"C1": 0.34, "N5": -1.46, "C6": 0.35, "Si10": 1.4, "Cl11": -0.66, "Cl12": -0.63}, "work_function_eV": {"clean": 4.45, "with_it": 4.25}, "d_band_centre_of_the_bonded_atoms_when_clean_eV": -0.11, "largest_move_of_a_slab_atom_Å": 0.25, "wavenumbers_cm-1": "37 60 69 76 104 109 114 153 164 172 195 204 226 236 291 344 386 675 974 1053 1077 1125 1155 1274 1395 1421 1424 1435 1445 1468 2890 2900 2937 2945 2998 3041", "structure_Å": "C1 0.00 0.00 4.05; H2 0.68 -0.73 4.53; H3 -0.86 0.17 4.72; H4 -0.37 -0.44 3.11; N5 0.69 1.26 3.79; C6 1.22 1.90 4.98; H7 1.72 2.84 4.73; H8 1.95 1.24 5.48; H9 0.40 2.12 5.69; Si10 1.01 1.70 2.17; Cl11 0.90 4.05 2.42; Cl12 3.50 1.95 2.39; Si(s) 2.00 2.63 -0.23; Mo(s) 0.32 0.73 -0.03; Mo(s) 1.08 5.02 -0.05; Mo(s) 4.48 2.08 -0.05"}}, "notes": ["Another path has a saddle in rev-vdW-DF2, at +0.22 eV from this top."], "run_times": ["a search for a fragment's poses with the learned potential PET-MAD (96 atoms): 564 s on 16 vCPUs (AMD EPYC).", "a search for a step's saddles with the learned potential PET-MAD (96 atoms): 1,071 s on 16 vCPUs (AMD EPYC).", "rev-vdW-DF2 search for a saddle and its ends in our DFT code, with the learned potential PET-MAD choosing the steps (96 atoms): 3,057 s on 16 vCPUs (Intel Xeon).", "rev-vdW-DF2 relaxation of a slab in our DFT code (84 atoms): 23 s on 16 vCPUs (AMD EPYC).", "rev-vdW-DF2 single point on a slab in our DFT code, with a search for lower electronic states, 3 runs (84 to 96 atoms): 23 to 313 s each on 16 vCPUs (AMD EPYC).", "r²SCAN+rVV10 single point on a slab in our DFT code, with a search for lower electronic states, 2 runs (84 to 96 atoms): 89 to 345 s each on 16 vCPUs (AMD EPYC, Intel Xeon).", "optB88-vdW single point on a slab in our DFT code, with a search for lower electronic states, 2 runs (84 to 96 atoms): 34 to 50 s each on 16 vCPUs (AMD EPYC).", "RPBE single point on a slab in our DFT code, with a search for lower electronic states, 2 runs (84 to 96 atoms): 37 to 118 s each on 16 vCPUs (AMD EPYC, Intel Xeon).", "searches for saddles and their ends with a learned potential, and not DFT (96 atoms): 21 s on one shared H100.", "rev-vdW-DF2 force constants of an adsorbate by finite differences in our DFT code, 2 runs (96 atoms): 851 to 1,327 s each on 16 vCPUs (Intel Xeon)."]}